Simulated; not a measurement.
{"formula": "GeAs3", "space_group": "R-3m", "property": "relaxed structure and formation energy", "method": {"name": "r²SCAN+rVV10", "program": "dft", "known_error": "On layered crystals in our tests, it missed measured formation enthalpies by 0.08 eV per atom and volumes by 1.9% on average. Its competing phases and elements may have used any of our builds. Put on one zero, their energies agreed within 0.13 meV per atom in nine of ten, but about one magnetic run in fifty ended in another state."}, "notes": ["A learned potential took the relaxation's first steps, and DFT finished it. No distortion of lower symmetry was looked for, except any that an order of spins or orbitals brings, so the crystal may be unstable against one.", "The hull is built from a list of measured and predicted phases of these elements, in the same method. Most of those were relaxed by a learned potential and then loosely by DFT, which in a few left the potential's cell as it was.", "The states at the Fermi level are averaged over about 0.1 eV."], "values": {"formation_energy_eV_per_atom": 0.027, "energy_above_hull_meV_per_atom": 72, "cohesive_energy_eV_per_atom": 3.28, "band_gap_eV": 0.0, "states_at_fermi_level_per_eV_per_atom": 0.23, "unenhanced_sommerfeld_coefficient_mJ_per_K2_per_mol_of_atoms": 0.54, "density_g_per_cm3": 5.78, "volume_Å3_per_atom": 21.36, "magnetic_order": "none", "dimensions_of_bonding": 2, "is_polar": false, "nearest_neighbours_Å": {"As–As": 2.45, "Ge–As": 2.55}, "neighbours": {"Ge": "6 As (3 at 2.55 and 3 at 3.08 Å) [GeAs₃ trigonal pyramid]", "As": "2 As at 2.45 Å and 2 Ge at 2.55 and 3.08 Å"}, "lowest_mixture_of_other_formulas": [{"formula": "GeAs2", "space_group": "Pbam", "share_of_atoms": 0.75, "formation_energy_eV_per_atom": -0.059, "structure_is_from": "the Materials Project"}, {"formula": "As", "share_of_atoms": 0.25}], "energy_above_that_mixture_meV_per_atom": 72}, "structure": {"cell": {"a": 7.462, "c": 10.632}, "sites": [["Ge", "6c", 0, 0, 0.2323], ["As", "18h", 0.1642, 0.8358, 0.5576]], "relaxed_in": "r²SCAN+rVV10", "before_relaxation": {"source": "a calculated one from the Alexandria database", "space_group": "R-3m", "cell": {"a": 7.577, "c": 10.774}, "sites": [["Ge", "6c", 0, 0, 0.231], ["As", "18h", 0.1635, 0.8365, 0.5584]]}}, "notes_on_the_results": {"notes": ["Through its 6 As, Ge shares corners with 6 Ge (Ge–As–Ge 164°).", "The strongest bonds, judged by their lengths, form layers, and the shortest contact between those is Ge–As at 3.08 Å.", "The formation energy is relative to diamond Ge and grey As.", "Another structure of this formula, one from the Materials Project in space group R3m, lies 25 meV per atom above the crystal.", "The relaxed crystal is itself among the listed phases, one built by analogy with a form of GeP₃.", "No moments survive from a start with parallel spins."]}, "run_times": {"relaxation_and_ground_state": ["The learned potential PET-MAD, first guess at the structure, which DFT may not use (8 atoms): 20 s on 4 vCPUs (AMD EPYC).", "r²SCAN+rVV10 single point, 3 runs (8 atoms): from 7 s (200 k-points, light settings) to 13 s (200 k-points, spin-polarised, light settings) on 4 vCPUs (AMD EPYC), summing to 29 s.", "r²SCAN+rVV10 relaxation, 2 runs (8 atoms, 8 steps): 12 s (200 k-points) and 19 s (9×9×9 k-mesh) on 16 vCPUs (AMD EPYC).", "r²SCAN+rVV10 single point with band energies (8 atoms, 7×7×7 k-mesh, bands at 155 k-points): 9 s on 16 vCPUs (AMD EPYC).", "Together these used 14 vCPU-minutes."]}}